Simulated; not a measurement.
{"formula": "Fr4AmO4", "space_group": "C2/m", "property": "magnetic ground state among collinear orders", "method": {"name": "r²SCAN+rVV10", "program": "dft", "known_error": "On compounds of Ce, Yb and the actinides in our tests, it told rightly whether a magnet has a net moment or is an antiferromagnet in 29 of 41, and gave moments to 30 of 43 that have no magnetic order."}, "notes": ["The moments are spins alone, and a site's is that within a sphere whose radius is about 0.4 of its atom's shortest bond.", "A label such as O1 counts that element's sites, in the structure's order.", "The values with spin–orbit coupling rest on a further run, with no atom moved and the spins started along c. All the others leave it out.", "Nearly all the compounds of Am and Fr from which the hull is built are copies of like elements' compounds, so a missing competing phase is likelier than usual.", "A partly filled 5f shell has several states in r²SCAN, and a calculation can end in one that is up to 0.1 eV per atom above the lowest, with another gap and another ranking of the magnetic orders. In our tests against measurement, r²SCAN bound trivalent americium too weakly, by about 0.8 eV for each Am atom, and tetravalent by 0.4. So it can make americium divalent where it really isn't.", "The moments on americium are the spins alone, without the orbital moment. In trivalent americium, the usual kind, the orbital moment cancels the spin, so americium may really have no moment.", "r²SCAN puts the filled 5f levels of americium too high and the empty ones too low, so the real gap may be much wider than r²SCAN's, as it was by 1.5 to 2 eV in our tests of three dioxides."], "caution": "Some of these results are doubtful; see the notes after them.", "values": {"magnetic_order": "ferromagnetic", "kind_of_order_is_decided_in_this_method": false, "net_moment_μB_per_formula_unit": 5.0, "magnetisation_T": 0.25, "site_moments_μB": {"Am": 4.61, "O1": -0.07, "O2": -0.08}, "with_spin_orbit": {"sizes_of_spin_moments_μB": {"Am": 4.4}, "net_spin_moment_μB_per_formula_unit": 4.84}, "without_it_on_the_same_k_points": {"sizes_of_spin_moments_μB": {"Am": 4.61}, "net_spin_moment_μB_per_formula_unit": 5.0}, "list_of_orders": [{"order": "parallel spins", "energy_meV_per_magnetic_atom": 0}, {"order": "spins opposed in none of the Am–Am pairs at 3.80 Å, none at 7.21 Å and all at 9.12 Å", "energy_meV_per_magnetic_atom": 0.5}, {"order": "spins opposed in none of the Am–Am pairs at 3.80 Å, all at 7.21 Å and none at 9.12 Å", "energy_meV_per_magnetic_atom": 0.9}, {"order": "spins opposed in none of the Am–Am pairs at 3.80 Å, all at 7.21 Å and all at 9.12 Å", "energy_meV_per_magnetic_atom": 1.3}, {"order": "spins opposed in all of the Am–Am pairs at 3.80 Å, half at 7.21 Å and half at 9.12 Å", "energy_meV_per_magnetic_atom": 2.8}]}, "structure": {"cell": {"a": 13.921, "b": 3.796, "c": 10.24, "beta": 121.19}, "sites": [["Fr", "4i", 0.2079, 0, 0.8062], ["Fr", "4i", 0.4051, 0, 0.6187], ["Am", "2a", 0, 0, 0], ["O", "4i", 0.1452, 0, 0.2272], ["O", "4i", 0.4304, 0, 0.0634]], "relaxed_in": "r²SCAN+rVV10", "starting_structure": "a guess, made by putting other elements into another crystal's structure, with its cell estimated from like compounds, by learned potentials and a fit to DFT's volumes"}, "ground_state": {"method": "r²SCAN+rVV10", "program": "dft", "energy_above_hull_meV_per_atom": 0}, "notes_on_the_results": {"notes": ["By their coarse meshes of k-points, the list's energies can be several meV off.", "The magnetic order is undecided, since the lowest states are too close to rank with confidence. One of them has opposed spins and no net moment, and the values are for another.", "This is the lowest state found from five collinear starts. The list's distances and energies, per Am, are from rougher runs with fewer k-points, on the structure relaxed from parallel spins. With the full k-points, and relaxed only where that promised a gain, the best other state lies 0.5 meV per Am higher. In the rougher runs, an opposed order at +2.8 meV per Am has a gap in r²SCAN+rVV10 that is 0.52 eV wider than parallel spins'."]}}